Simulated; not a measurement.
{"material": "amorphous Sm₀.₇Ba₀.₃O₁.₃₅ on GaN", "family": "amorphous insulators on GaN and silicon carbide", "design": {"channel": "GaN", "host": "Sm", "guest": "Ba", "share": 0.3, "nitrogen": 0}, "what": "one periodic stack of amorphous Sm₀.₇Ba₀.₃O₁.₃₅ and GaN(0001), with two interfaces", "formula": "Ba12Ga120Sm28H18N120O63", "method": "Quenched from the melt with the learned potential PET-MAD, and partly relaxed in r²SCAN (our DFT code) with the channel's inner planes held. The barriers use this stack's line-up, HSE06 edges for the channel, and dielectric-dependent PBE0 edges for the vibrating glass. The channel is two mirrored halves, whose backs are capped with hydrogen and face each other across a gap.", "check_against_measurements": {"summary": "Barriers for holes were compared with 18 photoemission values from three groups, mostly of simple oxides on GaN. A change of insulator within one group's values was 0.63 eV off, against 1.03 eV for predicting no change, but among the metal oxides alone it was hardly better than predicting no change. Barriers for electrons failed the same check (1.6 eV off, no better than no change), and oxynitrides, the interface's own dipole and the other properties are unchecked.", "properties": {"barrier for holes": {"bar": "missed, with an error in a change of 0.63 eV, where 0.5 was allowed and predicting no change gives 1.03", "least_change_taken_as_resolved": "0.65 eV"}}, "failed": {"barrier for electrons": "an error in a change of 1.63 eV, against a bar of 0.50 and 1.60 for predicting no change"}}, "known_limit": "Against 12 measured cases on GaN and SiC, ten of this method's conduction edges were within about 0.8 eV, as often high as low. MgO's was about 3 eV too low, and that of an oxide of Al and Ti 1.5 eV too high. So a change in the barrier for electrons between insulators was no better than predicting none. Where our DFT code holds a lanthanide's 4f shell in the core, it uses pslibrary's PAW files with an added f projector. That projector was set by agreement with VASP, so a repeat in VASP isn't wholly independent.", "caveats": ["The learned potential treated Sm as Y. DFT has Sm with its 4f shell in the core, so the edges leave out any 4f levels.", "By our own rule, a cell is partly crystallised if its cations' strongest Bragg peak is over half a perfect crystal's. Glassy ones have 0.15 to 0.4 of it, and some lie between.", "The hybrid's gaps of these glasses can miss those of real films by about 2 eV either way. Silica's is 9.9 eV against a measured 8.9 (Afanas'ev and Stesmans, 2000), and MgO's barriers on GaN are 2.3 eV for holes and 0.1 for electrons, against a measured 1.2 and 2.8 (Supardan and colleagues, 2019)."], "quench_ps": 13.8, "partly_crystallised": false, "strongest_bragg_peak_of_the_cations": 0.262, "barriers_ev": {"electrons": 1.043, "holes": 0.412}, "r2scan_gap_at_one_k_point_ev": 1.998, "largest_force_left_ev_angstrom": 0.628, "structure_from_learned_potential": {"lattice_angstrom": [[9.567, 5.524, 0.0], [-9.567, 5.524, 0.0], [0.0, 0.0, 48.302]], "sites_fractional": [["Ga", 0.0016, 0.5032, 0.5821], ["Ga", 0.1691, 0.8465, 0.5831], ["Ga", 0.0023, 0.9985, 0.572], ["Ga", 0.1729, 0.3374, 0.5833], ["Ga", 0.3307, 0.6641, 0.5826], ["Ga", 0.3371, 0.1675, 0.5736], ["Ga", 0.5046, 0.509, 0.5808], ["Ga", 0.6683, 0.8346, 0.5836], ["Ga", 0.503, 0.9998, 0.5819], ["Ga", 0.6705, 0.3372, 0.5806], ["Ga", 0.8347, 0.6675, 0.5812], ["Ga", 0.8455, 0.1709, 0.5796], ["N", 0.168, 0.6755, 0.5695], ["N", 0.34, 0.0027, 0.5669], ["N", 0.1697, 0.1691, 0.5674], ["N", 0.3342, 0.5005, 0.5677], ["N", 0.5002, 0.8325, 0.5687], ["N", 0.5024, 0.3374, 0.5675], ["N", 0.6712, 0.673, 0.5674], ["N", 0.8353, 0.9998, 0.567], ["N", 0.6719, 0.1677, 0.5686], ["N", 0.8353, 0.5012, 0.5673], ["N", 0.0011, 0.8322, 0.566], ["N", 0.0095, 0.3392, 0.5675], ["Ga", 0.1671, 0.6676, 0.5284], ["Ga", 0.334, 0.9977, 0.5263], ["Ga", 0.1674, 0.1695, 0.5254], ["Ga", 0.3334, 0.5006, 0.5275], ["Ga", 0.4997, 0.8324, 0.5281], ["Ga", 0.5027, 0.3364, 0.5263], ["Ga", 0.6678, 0.6684, 0.5274], ["Ga", 0.8304, 0.9991, 0.5262], ["Ga", 0.6668, 0.1665, 0.5276], ["Ga", 0.8344, 0.5004, 0.5272], ["Ga", 0.9999, 0.8302, 0.5259], ["Ga", 0.0018, 0.3351, 0.5274], ["N", 0.0, 0.5, 0.5139], ["N", 0.1667, 0.8333, 0.5139], ["N", 0.0, 0.0, 0.5139], ["N", 0.1667, 0.3333, 0.5139], ["N", 0.3333, 0.6667, 0.5139], ["N", 0.3333, 0.1667, 0.5139], ["N", 0.5, 0.5, 0.5139], ["N", 0.6667, 0.8333, 0.5139], ["N", 0.5, 0.0, 0.5139], ["N", 0.6667, 0.3333, 0.5139], ["N", 0.8333, 0.6667, 0.5139], ["N", 0.8333, 0.1667, 0.5139], ["Ga", 0.0, 0.5, 0.4733], ["Ga", 0.1667, 0.8333, 0.4733], ["Ga", 0.0, 0.0, 0.4733], ["Ga", 0.1667, 0.3333, 0.4733], ["Ga", 0.3333, 0.6667, 0.4733], ["Ga", 0.3333, 0.1667, 0.4733], ["Ga", 0.5, 0.5, 0.4733], ["Ga", 0.6667, 0.8333, 0.4733], ["Ga", 0.5, 0.0, 0.4733], ["Ga", 0.6667, 0.3333, 0.4733], ["Ga", 0.8333, 0.6667, 0.4733], ["Ga", 0.8333, 0.1667, 0.4733], ["N", 0.1667, 0.6667, 0.4601], ["N", 0.3333, 1.0, 0.4601], ["N", 0.1667, 0.1667, 0.4601], ["N", 0.3333, 0.5, 0.4601], ["N", 0.5, 0.8333, 0.4601], ["N", 0.5, 0.3333, 0.4601], ["N", 0.6667, 0.6667, 0.4601], ["N", 0.8333, 1.0, 0.4601], ["N", 0.6667, 0.1667, 0.4601], ["N", 0.8333, 0.5, 0.4601], ["N", 0.0, 0.8333, 0.4601], ["N", 1.0, 0.3333, 0.4601], ["Ga", 0.1667, 0.6667, 0.4196], ["Ga", 0.3333, 1.0, 0.4196], ["Ga", 0.1667, 0.1667, 0.4196], ["Ga", 0.3333, 0.5, 0.4196], ["Ga", 0.5, 0.8333, 0.4196], ["Ga", 0.5, 0.3333, 0.4196], ["Ga", 0.6667, 0.6667, 0.4196], ["Ga", 0.8333, 1.0, 0.4196], ["Ga", 0.6667, 0.1667, 0.4196], ["Ga", 0.8333, 0.5, 0.4196], ["Ga", 0.0, 0.8333, 0.4196], ["Ga", 1.0, 0.3333, 0.4196], ["N", 0.0, 0.5, 0.4063], ["N", 0.1667, 0.8333, 0.4063], ["N", 0.0, 0.0, 0.4063], ["N", 0.1667, 0.3333, 0.4063], ["N", 0.3333, 0.6667, 0.4063], ["N", 0.3333, 0.1667, 0.4063], ["N", 0.5, 0.5, 0.4063], ["N", 0.6667, 0.8333, 0.4063], ["N", 0.5, 0.0, 0.4063], ["N", 0.6667, 0.3333, 0.4063], ["N", 0.8333, 0.6667, 0.4063], ["N", 0.8333, 0.1667, 0.4063], ["Ga", 0.0, 0.5, 0.3658], ["Ga", 0.1667, 0.8333, 0.3658], ["Ga", 0.0, 0.0, 0.3658], ["Ga", 0.1667, 0.3333, 0.3658], ["Ga", 0.3333, 0.6667, 0.3658], ["Ga", 0.3333, 0.1667, 0.3658], ["Ga", 0.5, 0.5, 0.3658], ["Ga", 0.6667, 0.8333, 0.3658], ["Ga", 0.5, 0.0, 0.3658], ["Ga", 0.6667, 0.3333, 0.3658], ["Ga", 0.8333, 0.6667, 0.3658], ["Ga", 0.8333, 0.1667, 0.3658], ["N", 0.1667, 0.6667, 0.3525], ["N", 0.3333, 1.0, 0.3525], ["N", 0.1667, 0.1667, 0.3525], ["N", 0.3333, 0.5, 0.3525], ["N", 0.5, 0.8333, 0.3525], ["N", 0.5, 0.3333, 0.3525], ["N", 0.6667, 0.6667, 0.3525], ["N", 0.8333, 1.0, 0.3525], ["N", 0.6667, 0.1667, 0.3525], ["N", 0.8333, 0.5, 0.3525], ["N", 0.0, 0.8333, 0.3525], ["N", 1.0, 0.3333, 0.3525], ["H", 0.3333, 1.0, 0.3314], ["H", 0.1667, 0.1667, 0.3314], ["H", 0.3333, 0.5, 0.3314], ["H", 0.5, 0.8333, 0.3314], ["H", 0.6667, 0.6667, 0.3314], ["H", 0.6667, 0.1667, 0.3314], ["H", 0.8333, 0.5, 0.3314], ["H", 0.0, 0.8333, 0.3314], ["H", 1.0, 0.3333, 0.3314], ["Ga", 0.9979, 0.4933, 0.9974], ["Ga", 0.1732, 0.8401, 0.9967], ["Ga", 0.9993, 0.0101, 0.9987], ["Ga", 0.1739, 0.3369, 0.9982], ["Ga", 0.3351, 0.6664, 0.0068], ["Ga", 0.3344, 0.1649, 0.9979], ["Ga", 0.5088, 0.5021, 0.9993], ["Ga", 0.6725, 0.8311, 0.0022], ["Ga", 0.5041, 0.997, 0.9997], ["Ga", 0.6541, 0.3197, 0.9979], ["Ga", 0.8373, 0.6657, 0.0087], ["Ga", 0.8311, 0.1665, 0.9986], ["N", 0.1651, 0.6669, 0.0113], ["N", 0.3371, 0.0003, 0.0125], ["N", 0.1712, 0.1694, 0.0128], ["N", 0.3405, 0.5019, 0.0134], ["N", 0.5036, 0.8304, 0.0145], ["N", 0.4972, 0.3314, 0.013], ["N", 0.6697, 0.6641, 0.0156], ["N", 0.8334, 0.0029, 0.014], ["N", 0.6668, 0.1641, 0.0138], ["N", 0.8295, 0.4925, 0.0121], ["N", 0.0039, 0.8384, 0.0119], ["N", 0.0031, 0.3318, 0.0122], ["Ga", 0.1643, 0.6668, 0.0535], ["Ga", 0.3344, 0.0011, 0.0529], ["Ga", 0.1682, 0.1676, 0.053], ["Ga", 0.3339, 0.498, 0.0543], ["Ga", 0.5018, 0.8349, 0.0549], ["Ga", 0.4994, 0.3322, 0.0532], ["Ga", 0.6649, 0.6659, 0.0555], ["Ga", 0.8344, 0.0018, 0.0538], ["Ga", 0.6672, 0.1664, 0.0536], ["Ga", 0.8321, 0.4955, 0.0539], ["Ga", 0.0032, 0.8373, 0.0539], ["Ga", 0.0004, 0.3322, 0.0528], ["N", 0.0, 0.5, 0.067], ["N", 0.1667, 0.8333, 0.067], ["N", 0.0, 0.0, 0.067], ["N", 0.1667, 0.3333, 0.067], ["N", 0.3333, 0.6667, 0.067], ["N", 0.3333, 0.1667, 0.067], ["N", 0.5, 0.5, 0.067], ["N", 0.6667, 0.8333, 0.067], ["N", 0.5, 0.0, 0.067], ["N", 0.6667, 0.3333, 0.067], ["N", 0.8333, 0.6667, 0.067], ["N", 0.8333, 0.1667, 0.067], ["Ga", 0.0, 0.5, 0.1075], ["Ga", 0.1667, 0.8333, 0.1075], ["Ga", 0.0, 0.0, 0.1075], ["Ga", 0.1667, 0.3333, 0.1075], ["Ga", 0.3333, 0.6667, 0.1075], ["Ga", 0.3333, 0.1667, 0.1075], ["Ga", 0.5, 0.5, 0.1075], ["Ga", 0.6667, 0.8333, 0.1075], ["Ga", 0.5, 0.0, 0.1075], ["Ga", 0.6667, 0.3333, 0.1075], ["Ga", 0.8333, 0.6667, 0.1075], ["Ga", 0.8333, 0.1667, 0.1075], ["N", 0.1667, 0.6667, 0.1208], ["N", 0.3333, 1.0, 0.1208], ["N", 0.1667, 0.1667, 0.1208], ["N", 0.3333, 0.5, 0.1208], ["N", 0.5, 0.8333, 0.1208], ["N", 0.5, 0.3333, 0.1208], ["N", 0.6667, 0.6667, 0.1208], ["N", 0.8333, 1.0, 0.1208], ["N", 0.6667, 0.1667, 0.1208], ["N", 0.8333, 0.5, 0.1208], ["N", 0.0, 0.8333, 0.1208], ["N", 1.0, 0.3333, 0.1208], ["Ga", 0.1667, 0.6667, 0.1613], ["Ga", 0.3333, 1.0, 0.1613], ["Ga", 0.1667, 0.1667, 0.1613], ["Ga", 0.3333, 0.5, 0.1613], ["Ga", 0.5, 0.8333, 0.1613], ["Ga", 0.5, 0.3333, 0.1613], ["Ga", 0.6667, 0.6667, 0.1613], ["Ga", 0.8333, 1.0, 0.1613], ["Ga", 0.6667, 0.1667, 0.1613], ["Ga", 0.8333, 0.5, 0.1613], ["Ga", 0.0, 0.8333, 0.1613], ["Ga", 1.0, 0.3333, 0.1613], ["N", 0.0, 0.5, 0.1746], ["N", 0.1667, 0.8333, 0.1746], ["N", 0.0, 0.0, 0.1746], ["N", 0.1667, 0.3333, 0.1746], ["N", 0.3333, 0.6667, 0.1746], ["N", 0.3333, 0.1667, 0.1746], ["N", 0.5, 0.5, 0.1746], ["N", 0.6667, 0.8333, 0.1746], ["N", 0.5, 0.0, 0.1746], ["N", 0.6667, 0.3333, 0.1746], ["N", 0.8333, 0.6667, 0.1746], ["N", 0.8333, 0.1667, 0.1746], ["Ga", 0.0, 0.5, 0.2151], ["Ga", 0.1667, 0.8333, 0.2151], ["Ga", 0.0, 0.0, 0.2151], ["Ga", 0.1667, 0.3333, 0.2151], ["Ga", 0.3333, 0.6667, 0.2151], ["Ga", 0.3333, 0.1667, 0.2151], ["Ga", 0.5, 0.5, 0.2151], ["Ga", 0.6667, 0.8333, 0.2151], ["Ga", 0.5, 0.0, 0.2151], ["Ga", 0.6667, 0.3333, 0.2151], ["Ga", 0.8333, 0.6667, 0.2151], ["Ga", 0.8333, 0.1667, 0.2151], ["N", 0.1667, 0.6667, 0.2283], ["N", 0.3333, 1.0, 0.2283], ["N", 0.1667, 0.1667, 0.2283], ["N", 0.3333, 0.5, 0.2283], ["N", 0.5, 0.8333, 0.2283], ["N", 0.5, 0.3333, 0.2283], ["N", 0.6667, 0.6667, 0.2283], ["N", 0.8333, 1.0, 0.2283], ["N", 0.6667, 0.1667, 0.2283], ["N", 0.8333, 0.5, 0.2283], ["N", 0.0, 0.8333, 0.2283], ["N", 1.0, 0.3333, 0.2283], ["H", 0.3333, 1.0, 0.2494], ["H", 0.1667, 0.1667, 0.2494], ["H", 0.3333, 0.5, 0.2494], ["H", 0.5, 0.8333, 0.2494], ["H", 0.6667, 0.6667, 0.2494], ["H", 0.6667, 0.1667, 0.2494], ["H", 0.8333, 0.5, 0.2494], ["H", 0.0, 0.8333, 0.2494], ["H", 1.0, 0.3333, 0.2494], ["Sm", 0.2773, 0.6617, 0.7], ["O", 0.3464, 0.844, 0.6723], ["O", 0.0036, 0.0536, 0.9623], ["Sm", 0.1205, 0.8466, 0.8595], ["Sm", 0.673, 0.7113, 0.7055], ["Sm", 0.0268, 0.3505, 0.6446], ["Sm", 0.4108, 0.4474, 0.8212], ["O", 0.6615, 0.3321, 0.6187], ["O", 0.6585, 0.716, 0.9046], ["O", 0.0782, 0.6618, 0.7095], ["O", 0.2168, 0.3917, 0.8449], ["O", 0.7901, 0.6712, 0.6738], ["O", 0.5625, 0.5787, 0.8503], ["O", 0.9513, 0.8276, 0.9176], ["O", 0.6137, 0.8516, 0.7338], ["O", 0.8471, 0.0504, 0.9068], ["Sm", 0.3631, 0.4723, 0.6499], ["Ba", 0.454, 0.7189, 0.8773], ["Sm", 0.836, 0.998, 0.7506], ["O", 0.1804, 0.8633, 0.9593], ["O", 0.6218, 0.2033, 0.9033], ["Ba", 0.3507, 0.084, 0.6585], ["O", 0.2908, 0.0303, 0.8976], ["Ba", 0.8107, 0.7015, 0.8092], ["O", 0.1703, 0.2131, 0.9153], ["Ba", 0.9713, 0.1355, 0.8183], ["Sm", 0.6704, 0.506, 0.6442], ["O", 0.2595, 0.9409, 0.746], ["Ba", 0.0726, 0.7059, 0.6503], ["O", 0.679, 0.864, 0.6209], ["Sm", 0.5049, 0.0285, 0.7534], ["O", 0.9416, 0.3407, 0.9039], ["O", 0.8454, 0.2432, 0.8385], ["O", 0.8342, 0.272, 0.6697], ["Sm", 0.6814, 0.9549, 0.939], ["O", 0.1209, 0.9568, 0.6784], ["Sm", 0.5728, 0.3694, 0.7585], ["O", 0.1852, 0.3212, 0.621], ["O", 0.0557, 0.0243, 0.8586], ["Sm", 0.5826, 0.9078, 0.8137], ["O", 0.7292, 0.9347, 0.8504], ["O", 0.6095, 0.2652, 0.9618], ["Ba", 0.2272, 0.3283, 0.7295], ["O", 0.5476, 0.0546, 0.8423], ["Sm", 0.4818, 0.8128, 0.6433], ["Sm", 0.482, 0.669, 0.7605], ["Ba", 0.9111, 0.904, 0.645], ["O", 0.5231, 0.5261, 0.6179], ["O", 0.184, 0.4585, 0.6777], ["Sm", 0.4536, 0.0635, 0.9325], ["O", 0.2073, 0.3736, 0.9611], ["O", 0.7504, 0.4506, 0.7857], ["O", 0.9759, 0.4758, 0.9604], ["O", 0.8693, 0.1725, 0.6173], ["Sm", 0.7841, 0.3471, 0.9336], ["O", 0.4845, 0.6729, 0.6764], ["O", 0.3769, 0.3673, 0.777], ["O", 0.3526, 0.2253, 0.838], ["O", 0.5001, 0.1668, 0.784], ["Sm", 0.8522, 0.8817, 0.881], ["O", 0.5018, 0.0049, 0.6206], ["Sm", 0.0115, 0.2408, 0.9357], ["O", 0.506, 0.9557, 0.9633], ["Sm", 0.7321, 0.1135, 0.8761], ["Sm", 0.1283, 0.0067, 0.9344], ["O", 0.42, 0.8308, 0.7803], ["O", 0.9761, 0.2107, 0.7378], ["Sm", 0.2244, 0.2325, 0.8721], ["Ba", 0.8714, 0.3562, 0.7192], ["Sm", 0.4763, 0.177, 0.8678], ["O", 0.8481, 0.6756, 0.6183], ["O", 0.1663, 0.9158, 0.6172], ["Ba", 0.0316, 0.4702, 0.8584], ["Ba", 0.1681, 0.7026, 0.7738], ["O", 0.9969, 0.4892, 0.6196], ["Sm", 0.3768, 0.3534, 0.9374], ["O", 0.4484, 0.3505, 0.8945], ["O", 0.6097, 0.23, 0.7305], ["Sm", 0.0742, 0.857, 0.7166], ["Sm", 0.7465, 0.6789, 0.9395], ["O", 0.9349, 0.9529, 0.7842], ["O", 0.7077, 0.0665, 0.7841], ["O", 0.3293, 0.1603, 0.9589], ["Sm", 0.6737, 0.5204, 0.8775], ["O", 0.8137, 0.1644, 0.9602], ["O", 0.5397, 0.9353, 0.9063], ["Sm", 0.7001, 0.1787, 0.6359], ["O", 0.5455, 0.6874, 0.8026], ["O", 0.3264, 0.6446, 0.6205], ["Ba", 0.0807, 0.6683, 0.924], ["O", 0.8875, 0.7102, 0.861], ["O", 0.8823, 0.8679, 0.7221], ["Ba", 0.2372, 0.0625, 0.7937], ["O", 0.5461, 0.515, 0.9622], ["O", 0.1965, 0.7127, 0.876], ["O", 0.6631, 0.3603, 0.8496], ["O", 0.7002, 0.8126, 0.966], ["O", 0.1231, 0.8168, 0.8162], ["O", 0.4655, 0.3685, 0.6664], ["Sm", 0.6873, 0.2583, 0.8126], ["O", 0.7873, 0.5293, 0.9182], ["O", 0.5839, 0.5606, 0.7376], ["O", 0.2772, 0.575, 0.7408]]}, "structure_after_r2scan": {"lattice_angstrom": [[9.567, 5.524, 0.0], [-9.567, 5.524, 0.0], [0.0, 0.0, 48.302]], "sites_fractional": [["Ga", 0.9954, 0.5039, 0.5824], ["Ga", 0.1657, 0.8493, 0.5786], ["Ga", 0.0186, 0.9932, 0.5792], ["Ga", 0.1725, 0.3344, 0.5828], ["Ga", 0.3247, 0.6587, 0.5821], ["Ga", 0.3295, 0.1603, 0.5774], ["Ga", 0.506, 0.5068, 0.5816], ["Ga", 0.6739, 0.8413, 0.5836], ["Ga", 0.4973, 0.9954, 0.5815], ["Ga", 0.6668, 0.3285, 0.5814], ["Ga", 0.833, 0.6703, 0.5808], ["Ga", 0.8526, 0.1695, 0.5793], ["N", 0.1648, 0.6748, 0.5693], ["N", 0.3406, 0.0027, 0.5656], ["N", 0.1694, 0.1695, 0.5668], ["N", 0.3357, 0.4994, 0.568], ["N", 0.4985, 0.8286, 0.5692], ["N", 0.4989, 0.3312, 0.5689], ["N", 0.6685, 0.6739, 0.5677], ["N", 0.8473, 0.9991, 0.5683], ["N", 0.6733, 0.1614, 0.569], ["N", 0.8279, 0.4985, 0.5678], ["N", 0.9953, 0.8252, 0.5637], ["N", 0.011, 0.3442, 0.5677], ["Ga", 0.1662, 0.6675, 0.528], ["Ga", 0.3347, 0.0, 0.5258], ["Ga", 0.1661, 0.1676, 0.5264], ["Ga", 0.3337, 0.4999, 0.5277], ["Ga", 0.4998, 0.832, 0.5283], ["Ga", 0.5006, 0.3342, 0.5275], ["Ga", 0.6674, 0.6685, 0.5277], ["Ga", 0.8345, 0.9985, 0.5276], ["Ga", 0.6674, 0.1658, 0.5278], ["Ga", 0.8331, 0.5005, 0.5276], ["Ga", 0.9985, 0.832, 0.5251], ["Ga", 0.0024, 0.3359, 0.5275], ["N", 0.0, 0.5, 0.5139], ["N", 0.1667, 0.8333, 0.5139], ["N", 0.0, 0.0, 0.5139], ["N", 0.1667, 0.3333, 0.5139], ["N", 0.3333, 0.6667, 0.5139], ["N", 0.3333, 0.1667, 0.5139], ["N", 0.5, 0.5, 0.5139], ["N", 0.6667, 0.8333, 0.5139], ["N", 0.5, 0.0, 0.5139], ["N", 0.6667, 0.3333, 0.5139], ["N", 0.8333, 0.6667, 0.5139], ["N", 0.8333, 0.1667, 0.5139], ["Ga", 0.0, 0.5, 0.4733], ["Ga", 0.1667, 0.8333, 0.4733], ["Ga", 0.0, 0.0, 0.4733], ["Ga", 0.1667, 0.3333, 0.4733], ["Ga", 0.3333, 0.6667, 0.4733], ["Ga", 0.3333, 0.1667, 0.4733], ["Ga", 0.5, 0.5, 0.4733], ["Ga", 0.6667, 0.8333, 0.4733], ["Ga", 0.5, 0.0, 0.4733], ["Ga", 0.6667, 0.3333, 0.4733], ["Ga", 0.8333, 0.6667, 0.4733], ["Ga", 0.8333, 0.1667, 0.4733], ["N", 0.1667, 0.6667, 0.4601], ["N", 0.3333, 1.0, 0.4601], ["N", 0.1667, 0.1667, 0.4601], ["N", 0.3333, 0.5, 0.4601], ["N", 0.5, 0.8333, 0.4601], ["N", 0.5, 0.3333, 0.4601], ["N", 0.6667, 0.6667, 0.4601], ["N", 0.8333, 1.0, 0.4601], ["N", 0.6667, 0.1667, 0.4601], ["N", 0.8333, 0.5, 0.4601], ["N", 0.0, 0.8333, 0.4601], ["N", 1.0, 0.3333, 0.4601], ["Ga", 0.1667, 0.6667, 0.4196], ["Ga", 0.3333, 1.0, 0.4196], ["Ga", 0.1667, 0.1667, 0.4196], ["Ga", 0.3333, 0.5, 0.4196], ["Ga", 0.5, 0.8333, 0.4196], ["Ga", 0.5, 0.3333, 0.4196], ["Ga", 0.6667, 0.6667, 0.4196], ["Ga", 0.8333, 1.0, 0.4196], ["Ga", 0.6667, 0.1667, 0.4196], ["Ga", 0.8333, 0.5, 0.4196], ["Ga", 0.0, 0.8333, 0.4196], ["Ga", 1.0, 0.3333, 0.4196], ["N", 0.0, 0.5, 0.4063], ["N", 0.1667, 0.8333, 0.4063], ["N", 0.0, 0.0, 0.4063], ["N", 0.1667, 0.3333, 0.4063], ["N", 0.3333, 0.6667, 0.4063], ["N", 0.3333, 0.1667, 0.4063], ["N", 0.5, 0.5, 0.4063], ["N", 0.6667, 0.8333, 0.4063], ["N", 0.5, 0.0, 0.4063], ["N", 0.6667, 0.3333, 0.4063], ["N", 0.8333, 0.6667, 0.4063], ["N", 0.8333, 0.1667, 0.4063], ["Ga", 0.0, 0.5, 0.3658], ["Ga", 0.1667, 0.8333, 0.3658], ["Ga", 0.0, 0.0, 0.3658], ["Ga", 0.1667, 0.3333, 0.3658], ["Ga", 0.3333, 0.6667, 0.3658], ["Ga", 0.3333, 0.1667, 0.3658], ["Ga", 0.5, 0.5, 0.3658], ["Ga", 0.6667, 0.8333, 0.3658], ["Ga", 0.5, 0.0, 0.3658], ["Ga", 0.6667, 0.3333, 0.3658], ["Ga", 0.8333, 0.6667, 0.3658], ["Ga", 0.8333, 0.1667, 0.3658], ["N", 0.1667, 0.6667, 0.3525], ["N", 0.3333, 1.0, 0.3525], ["N", 0.1667, 0.1667, 0.3525], ["N", 0.3333, 0.5, 0.3525], ["N", 0.5, 0.8333, 0.3525], ["N", 0.5, 0.3333, 0.3525], ["N", 0.6667, 0.6667, 0.3525], ["N", 0.8333, 1.0, 0.3525], ["N", 0.6667, 0.1667, 0.3525], ["N", 0.8333, 0.5, 0.3525], ["N", 0.0, 0.8333, 0.3525], ["N", 1.0, 0.3333, 0.3525], ["H", 0.3333, 1.0, 0.3314], ["H", 0.1667, 0.1667, 0.3314], ["H", 0.3333, 0.5, 0.3314], ["H", 0.5, 0.8333, 0.3314], ["H", 0.6667, 0.6667, 0.3314], ["H", 0.6667, 0.1667, 0.3314], ["H", 0.8333, 0.5, 0.3314], ["H", 0.0, 0.8333, 0.3314], ["H", 1.0, 0.3333, 0.3314], ["Ga", 0.9975, 0.4915, 0.9965], ["Ga", 0.1689, 0.8374, 0.9961], ["Ga", 0.9954, 0.009, 0.9989], ["Ga", 0.1727, 0.3355, 0.9982], ["Ga", 0.3329, 0.6658, 0.0063], ["Ga", 0.3301, 0.162, 0.9976], ["Ga", 0.5035, 0.4997, 0.0003], ["Ga", 0.6705, 0.8313, 0.004], ["Ga", 0.5001, 0.9947, 0.9988], ["Ga", 0.6488, 0.3171, 0.998], ["Ga", 0.834, 0.6649, 0.0086], ["Ga", 0.8279, 0.1632, 0.9987], ["N", 0.1624, 0.6652, 0.0112], ["N", 0.3335, 0.9975, 0.0122], ["N", 0.1689, 0.1679, 0.0129], ["N", 0.337, 0.5013, 0.0139], ["N", 0.5006, 0.8301, 0.0147], ["N", 0.4932, 0.3285, 0.0134], ["N", 0.666, 0.6612, 0.0164], ["N", 0.8324, 0.0038, 0.015], ["N", 0.6631, 0.1621, 0.0135], ["N", 0.8279, 0.4915, 0.0112], ["N", 0.0013, 0.8375, 0.0119], ["N", 0.001, 0.3302, 0.012], ["Ga", 0.1639, 0.6667, 0.0531], ["Ga", 0.3339, 0.0007, 0.0525], ["Ga", 0.168, 0.1675, 0.0529], ["Ga", 0.3334, 0.4982, 0.0542], ["Ga", 0.5009, 0.8349, 0.0548], ["Ga", 0.4987, 0.3317, 0.0532], ["Ga", 0.6647, 0.6655, 0.0558], ["Ga", 0.8347, 0.0024, 0.0542], ["Ga", 0.6665, 0.1657, 0.0532], ["Ga", 0.832, 0.4952, 0.0534], ["Ga", 0.0031, 0.8375, 0.0536], ["Ga", 0.0002, 0.3319, 0.0524], ["N", 0.0, 0.5, 0.067], ["N", 0.1667, 0.8333, 0.067], ["N", 0.0, 0.0, 0.067], ["N", 0.1667, 0.3333, 0.067], ["N", 0.3333, 0.6667, 0.067], ["N", 0.3333, 0.1667, 0.067], ["N", 0.5, 0.5, 0.067], ["N", 0.6667, 0.8333, 0.067], ["N", 0.5, 0.0, 0.067], ["N", 0.6667, 0.3333, 0.067], ["N", 0.8333, 0.6667, 0.067], ["N", 0.8333, 0.1667, 0.067], ["Ga", 0.0, 0.5, 0.1075], ["Ga", 0.1667, 0.8333, 0.1075], ["Ga", 0.0, 0.0, 0.1075], ["Ga", 0.1667, 0.3333, 0.1075], ["Ga", 0.3333, 0.6667, 0.1075], ["Ga", 0.3333, 0.1667, 0.1075], ["Ga", 0.5, 0.5, 0.1075], ["Ga", 0.6667, 0.8333, 0.1075], ["Ga", 0.5, 0.0, 0.1075], ["Ga", 0.6667, 0.3333, 0.1075], ["Ga", 0.8333, 0.6667, 0.1075], ["Ga", 0.8333, 0.1667, 0.1075], ["N", 0.1667, 0.6667, 0.1208], ["N", 0.3333, 1.0, 0.1208], ["N", 0.1667, 0.1667, 0.1208], ["N", 0.3333, 0.5, 0.1208], ["N", 0.5, 0.8333, 0.1208], ["N", 0.5, 0.3333, 0.1208], ["N", 0.6667, 0.6667, 0.1208], ["N", 0.8333, 1.0, 0.1208], ["N", 0.6667, 0.1667, 0.1208], ["N", 0.8333, 0.5, 0.1208], ["N", 0.0, 0.8333, 0.1208], ["N", 1.0, 0.3333, 0.1208], ["Ga", 0.1667, 0.6667, 0.1613], ["Ga", 0.3333, 1.0, 0.1613], ["Ga", 0.1667, 0.1667, 0.1613], ["Ga", 0.3333, 0.5, 0.1613], ["Ga", 0.5, 0.8333, 0.1613], ["Ga", 0.5, 0.3333, 0.1613], ["Ga", 0.6667, 0.6667, 0.1613], ["Ga", 0.8333, 1.0, 0.1613], ["Ga", 0.6667, 0.1667, 0.1613], ["Ga", 0.8333, 0.5, 0.1613], ["Ga", 0.0, 0.8333, 0.1613], ["Ga", 1.0, 0.3333, 0.1613], ["N", 0.0, 0.5, 0.1746], ["N", 0.1667, 0.8333, 0.1746], ["N", 0.0, 0.0, 0.1746], ["N", 0.1667, 0.3333, 0.1746], ["N", 0.3333, 0.6667, 0.1746], ["N", 0.3333, 0.1667, 0.1746], ["N", 0.5, 0.5, 0.1746], ["N", 0.6667, 0.8333, 0.1746], ["N", 0.5, 0.0, 0.1746], ["N", 0.6667, 0.3333, 0.1746], ["N", 0.8333, 0.6667, 0.1746], ["N", 0.8333, 0.1667, 0.1746], ["Ga", 0.0, 0.5, 0.2151], ["Ga", 0.1667, 0.8333, 0.2151], ["Ga", 0.0, 0.0, 0.2151], ["Ga", 0.1667, 0.3333, 0.2151], ["Ga", 0.3333, 0.6667, 0.2151], ["Ga", 0.3333, 0.1667, 0.2151], ["Ga", 0.5, 0.5, 0.2151], ["Ga", 0.6667, 0.8333, 0.2151], ["Ga", 0.5, 0.0, 0.2151], ["Ga", 0.6667, 0.3333, 0.2151], ["Ga", 0.8333, 0.6667, 0.2151], ["Ga", 0.8333, 0.1667, 0.2151], ["N", 0.1667, 0.6667, 0.2283], ["N", 0.3333, 1.0, 0.2283], ["N", 0.1667, 0.1667, 0.2283], ["N", 0.3333, 0.5, 0.2283], ["N", 0.5, 0.8333, 0.2283], ["N", 0.5, 0.3333, 0.2283], ["N", 0.6667, 0.6667, 0.2283], ["N", 0.8333, 1.0, 0.2283], ["N", 0.6667, 0.1667, 0.2283], ["N", 0.8333, 0.5, 0.2283], ["N", 0.0, 0.8333, 0.2283], ["N", 1.0, 0.3333, 0.2283], ["H", 0.3333, 1.0, 0.2494], ["H", 0.1667, 0.1667, 0.2494], ["H", 0.3333, 0.5, 0.2494], ["H", 0.5, 0.8333, 0.2494], ["H", 0.6667, 0.6667, 0.2494], ["H", 0.6667, 0.1667, 0.2494], ["H", 0.8333, 0.5, 0.2494], ["H", 0.0, 0.8333, 0.2494], ["H", 1.0, 0.3333, 0.2494], ["Sm", 0.2754, 0.6504, 0.7001], ["O", 0.3647, 0.8539, 0.6736], ["O", 0.9953, 0.0544, 0.9629], ["Sm", 0.1149, 0.8413, 0.8566], ["Sm", 0.6602, 0.6991, 0.702], ["Sm", 0.0358, 0.3724, 0.6442], ["Sm", 0.4408, 0.4382, 0.8241], ["O", 0.6594, 0.3091, 0.6192], ["O", 0.6349, 0.7351, 0.9117], ["O", 0.0658, 0.6345, 0.6969], ["O", 0.2456, 0.415, 0.8458], ["O", 0.8268, 0.6759, 0.6764], ["O", 0.6084, 0.6178, 0.8555], ["O", 0.9329, 0.8114, 0.915], ["O", 0.5736, 0.8221, 0.7313], ["O", 0.8467, 0.0462, 0.9048], ["Sm", 0.3699, 0.449, 0.6512], ["Ba", 0.4419, 0.7073, 0.8779], ["Sm", 0.8062, 0.9816, 0.7475], ["O", 0.1629, 0.8487, 0.9586], ["O", 0.6158, 0.2252, 0.8987], ["Ba", 0.3881, 0.1005, 0.667], ["O", 0.2737, 0.0216, 0.8961], ["Ba", 0.8096, 0.6812, 0.8055], ["O", 0.1657, 0.2126, 0.9148], ["Ba", 0.941, 0.1016, 0.8156], ["Sm", 0.7077, 0.5087, 0.6435], ["O", 0.2262, 0.8851, 0.7409], ["Ba", 0.1052, 0.7438, 0.6444], ["O", 0.6835, 0.8965, 0.6206], ["Sm", 0.4701, 0.9826, 0.7467], ["O", 0.9355, 0.3407, 0.9], ["O", 0.8482, 0.2517, 0.8351], ["O", 0.8339, 0.2632, 0.6686], ["Sm", 0.6753, 0.9409, 0.9369], ["O", 0.1338, 0.9606, 0.6761], ["Sm", 0.5523, 0.3446, 0.7521], ["O", 0.1887, 0.3184, 0.6203], ["O", 0.0249, 0.9977, 0.8561], ["Sm", 0.5549, 0.8797, 0.8125], ["O", 0.7244, 0.9374, 0.8473], ["O", 0.5958, 0.2612, 0.962], ["Ba", 0.1787, 0.2975, 0.7283], ["O", 0.5411, 0.0473, 0.8387], ["Sm", 0.469, 0.7981, 0.641], ["Sm", 0.4571, 0.6233, 0.7614], ["Ba", 0.9155, 0.9275, 0.6487], ["O", 0.5392, 0.5293, 0.6186], ["O", 0.1892, 0.4307, 0.6802], ["Sm", 0.4432, 0.056, 0.9303], ["O", 0.2124, 0.374, 0.9614], ["O", 0.7503, 0.4254, 0.7756], ["O", 0.983, 0.4694, 0.9592], ["O", 0.8911, 0.1835, 0.6166], ["Sm", 0.7768, 0.3375, 0.9337], ["O", 0.4739, 0.6572, 0.6741], ["O", 0.383, 0.377, 0.7762], ["O", 0.3092, 0.1838, 0.8343], ["O", 0.477, 0.1379, 0.7777], ["Sm", 0.8149, 0.841, 0.8766], ["O", 0.4677, 0.9904, 0.6194], ["Sm", 0.0097, 0.249, 0.9356], ["O", 0.4935, 0.9445, 0.9628], ["Sm", 0.7362, 0.1197, 0.8744], ["Sm", 0.1101, 0.9969, 0.9325], ["O", 0.3893, 0.7914, 0.7791], ["O", 0.9396, 0.2068, 0.7392], ["Sm", 0.1975, 0.2189, 0.8698], ["Ba", 0.8452, 0.3499, 0.7172], ["Sm", 0.4507, 0.1522, 0.8631], ["O", 0.8575, 0.7061, 0.6177], ["O", 0.1461, 0.9631, 0.6078], ["Ba", 0.0477, 0.4754, 0.8532], ["Ba", 0.1379, 0.6651, 0.772], ["O", 0.9772, 0.5059, 0.62], ["Sm", 0.379, 0.3476, 0.9353], ["O", 0.4322, 0.3467, 0.8885], ["O", 0.5664, 0.1894, 0.7214], ["Sm", 0.0343, 0.8188, 0.71], ["Sm", 0.7388, 0.6755, 0.9412], ["O", 0.9211, 0.9291, 0.7785], ["O", 0.6886, 0.0409, 0.7829], ["O", 0.3174, 0.1506, 0.9591], ["Sm", 0.6785, 0.4868, 0.8761], ["O", 0.8037, 0.1585, 0.9607], ["O", 0.5351, 0.9487, 0.9034], ["Sm", 0.697, 0.1423, 0.6352], ["O", 0.5488, 0.6667, 0.8032], ["O", 0.293, 0.6278, 0.62], ["Ba", 0.0655, 0.6601, 0.9207], ["O", 0.8924, 0.6768, 0.8599], ["O", 0.8693, 0.8939, 0.711], ["Ba", 0.2158, 0.0378, 0.7883], ["O", 0.5371, 0.5102, 0.9636], ["O", 0.2017, 0.7093, 0.8752], ["O", 0.6164, 0.3539, 0.8384], ["O", 0.7074, 0.8171, 0.9688], ["O", 0.1019, 0.7966, 0.8121], ["O", 0.5064, 0.3812, 0.6692], ["Sm", 0.6781, 0.2368, 0.8057], ["O", 0.7793, 0.5224, 0.9193], ["O", 0.5984, 0.5615, 0.7369], ["O", 0.2437, 0.5408, 0.7408]]}, "definitions": "The barrier for holes is the channel's valence edge less the insulator's, and that for electrons is the insulator's conduction edge less the channel's. By our own rule, the glass's valence edge passes over one filled level for every 20 anions, which in oxides usually puts it 0.2 to 0.7 eV under the highest, and with nitrogen can put it further. Its conduction edge passes over up to as many empty levels that are spread over fewer than ten atoms.", "run_times": ["r²SCAN and HSE06 on the channel's crystal in our DFT code (4 atoms): 11 s on 16 vCPUs (Intel Xeon).", "melt, quench and vibrations of the glass with PET-MAD, 6 runs (94 atoms): 1,193 to 1,741 s each on 4 vCPUs (AMD EPYC, Intel Xeon).", "r²SCAN relaxation of the glass in our DFT code, 6 runs (94 atoms): 226 to 768 s each on 16 vCPUs (AMD EPYC, Intel Xeon).", "levels of the glass in our DFT code, once with HSE06 and twice with dielectric-dependent PBE0, 6 runs (94 atoms): 288 to 806 s each on 16 vCPUs (AMD EPYC, Intel Xeon).", "melt and quench of the insulator on the channel with PET-MAD, 10 runs (271 atoms): 1,012 to 1,721 s each on 16 vCPUs (AMD EPYC).", "r²SCAN relaxation of the stack in our DFT code, 10 runs (361 atoms): 541 to 1,032 s each on 16 vCPUs (AMD EPYC)."]}